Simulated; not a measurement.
{"formula": "LaNiSn", "space_group": "Pnma", "property": "dilute substitutional solute", "of": {"solute": "Al"}, "method": {"name": "r²SCAN supercell, relaxed in a fixed cell and corrected for its strain", "program": "dft", "known_error": "In pure non-magnetic metals, plain r²SCAN missed 22 measured heats of solution by 0.13 eV on average and up to 0.5, 32 changes of volume by 0.6 Å³ and up to 3.8, with transition metals' the worst, and 18 bindings with a vacancy by 0.07 eV and up to 0.2, and all three heats at saturation were 0.3 to 0.7 eV too high; no compound was checked."}, "notes": ["One atom of Al took the place of one of Sn or Ni or La in a supercell of 48 atoms that repeats every 10.7 Å, and the atoms were relaxed in the fixed cell. Each of three unlike sites was calculated.", "The values leave out spin–orbit coupling."], "values": {"replaces": "Sn", "heat_of_solution_from_its_element_eV": -0.31, "chemical_potential_of_the_replaced_atom_for_that_heat_from_its_element_eV": -0.92, "heat_of_solution_at_saturation_eV": 1.11, "change_of_volume_Å3_per_solute_atom": -6.1}, "structure": {"cell": {"a": 7.856, "b": 4.747, "c": 7.216}, "sites": [["La", "4c", 0.0355, 0.25, 0.1859], ["Ni", "4c", 0.3293, 0.25, 0.9262], ["Sn", "4c", 0.1782, 0.25, 0.6045]], "relaxed_in": "r²SCAN", "starting_structure": "a calculated one from the Materials Project"}, "ground_state": {"method": "r²SCAN", "program": "dft", "energy_above_hull_meV_per_atom": 3, "magnetic_order": "none"}, "notes_on_the_results": {"notes": ["Its heat of solution on Sn is −0.31 eV, counted from fcc Al (space group Fm-3m), so dissolving it gives off heat. That is for the growth of the host that favours the solute most, with a chemical potential, counted from the element at 0 K, of −0.92 eV for Sn, in equilibrium with solid LaNi₅ from the Materials Project, solid La₄Sn₃ (structure by analogy) and solid La₄Ni₂Sn₅ (structure by analogy). The heat would be 0.12 eV on Ni and 0.92 eV on La, in the growth that favours each. At saturation the heat on Sn is 1.11 eV, with chemical potentials, counted from the elements at 0 K, of −1.41 eV for Al and −0.92 eV for Sn, in equilibrium with solid LaNi₅ from the Materials Project, solid La₄Sn₃ (structure by analogy), solid La₄Ni₂Sn₅ (structure by analogy) and solid Ni₃Al from the Materials Project. That heat depends on how stable solid La₄Sn₃ and solid La₄Ni₂Sn₅ really are, for which only a predicted structure was used. The higher the heat at saturation, the less dissolves.", "With the Al on Sn, relaxing moves the nearest atoms: 4 Ni by 0.13 Å inwards on average. The Al ends 0.03 Å off the site, and as nearest neighbours has 4 Ni at 2.47 to 2.59 Å. By the cell's stress and the host's bulk modulus, each atom of Al would shrink the crystal by 6.1 Å³, or 27% of a mean atom's volume. This state has no moments, and no run started with one on the solute.", "On Ni the Al would change the volume by +10.5 Å³, and has 4 Sn at 2.72 to 2.84 Å and 3 La at 3.15 to 3.19 Å. On La it would change the volume by −10.1 Å³, ends 0.75 Å off the site, and has 3 Ni at 2.44 to 2.55 Å and 1 Sn at 2.81 Å.", "No site between the atoms was calculated. Each cell was relaxed again after the Al had been pushed 0.3 Å off its place, so that no symmetry could hold it. That gained no more than 0.02 eV. A lower form may still have been missed. Zero-point motion and the entropy of vibrations are left out."]}, "run_times": {"this_property": ["Choice of a supercell: 3 s on 16 vCPUs (AMD EPYC).", "r²SCAN single point, 9 runs: from 19 s (12 atoms, 512 k-points) to 3.7 min (48 atoms, 128 k-points) on 16 vCPUs (AMD EPYC), summing to 15 min.", "r²SCAN relaxation in a fixed cell, 9 runs (48 atoms, 16 k-points): from 45 s (4 steps) to 81 s (6 steps) on 16 vCPUs (AMD EPYC), summing to 9.1 min.", "Together these used 6.3 vCPU-hours.", "Its runs, timed or not, include those on the perfect crystal, but not any shared ones behind its elements' energies and its competing phases."]}}